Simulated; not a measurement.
{"formula": "Al2Te5", "space_group": "C2/m", "property": "point defect", "of": {"defect": "I on Te's site", "site": ["Te", "4i", 0.4116, 0, 0.1242]}, "method": {"name": "HSE06 supercell at one k-point, with the atoms held where r²SCAN+rVV10 left them after a search in PBEsol, and corrected for its size", "program": "VASP 6.6.1, with our DFT code for the band gap and the permittivities, and pydefect 0.10.1 for the correction", "known_error": "Twenty donors' levels were 0.13 eV from measured ones on average, but the eight deeper than 0.1 eV were 0.3 off and the worst 1.2."}, "notes": ["Only the nearest neighbours are listed, so longer bonds may be left out.", "The remaining notes are on the crystal's structure and ground state.", "Without spin–orbit coupling, a narrow gap in r²SCAN+rVV10 of a compound of Sb, Te, Hg or Tl can be too wide as well as too narrow."], "caution": "Some of these results are doubtful; see the notes after them.", "values": {"host_band_gap_eV": 1.43, "stable_charges": [1, -1], "transition_levels": [{"charges": "+1/-1", "above_valence_band_eV": 1.12, "below_conduction_band_eV": 0.3}]}, "structure": {"cell": {"a": 13.705, "b": 4.168, "c": 9.945, "beta": 126.79}, "sites": [["Al", "4i", 0.3726, 0, 0.5972], ["Te", "2a", 0, 0, 0], ["Te", "4i", 0.182, 0, 0.607], ["Te", "4i", 0.4116, 0, 0.1242]], "relaxed_in": "r²SCAN+rVV10", "starting_structure": "a calculated one from the Materials Project"}, "ground_state": {"method": "r²SCAN+rVV10", "program": "our DFT code", "energy_above_hull_meV_per_atom": 0, "magnetic_order": "none"}, "notes_on_the_results": {"notes": ["Charges from +1 to −1 were calculated, in a supercell of 49 atoms whose images lie 9.9 Å apart. There, at one mean-value k-point, away from Γ, VASP relaxed eleven defect structures with PBEsol, and then, with r²SCAN+rVV10, the best at each charge that the defect held. A relaxation stops, often at its first step in the second functional, once it is predicted to gain under 4 meV more in the first or 8 meV in the second, and that gain is counted. One that runs out of steps may have up to 50 meV left. The size correction (after Kumagai and Oba) uses a static permittivity of 8 to 55 by axis. Of three sites it is on the one that is lowest at a charge of +1, by 0.58 and 0.99 eV in PBEsol. Its other charges were started only there, and on another site its levels may differ.", "VASP then ran HSE06 on four of the defect's structures and on the perfect cell, with the atoms held. Those are the states that were stable in r²SCAN or might become so, and the hybrid hasn't tested any other charge. The valence-band top is the perfect cell's highest level, moved by r²SCAN's step from its k-point to the true top, and the gap of 1.4 eV is HSE06's by our DFT code. These values leave out spin–orbit coupling, which narrows the ground state's gap by 0.03 eV.", "As the Fermi level rises through the gap, the defect's charge goes from +1 to −1. (+1/−1) lies 1.12 eV above the valence-band top and 0.30 eV below the conduction-band bottom. It takes more than one electron at once (negative U), and there the charge 0 lies 0.28 eV higher by a hydrogen-like estimate.", "Counting from the valence-band top, the study from r²SCAN+rVV10's energies, in the same gap, has (+1/−1) at 1.11 eV.", "At a charge of +1, it has 1 Al at 2.57 Å, where Te had 1 Al at 2.57 Å and 2 Te at 3.02 Å (of which 2 Te are now 3.39 Å away). At a charge of −1, it has 1 Al at 2.64 Å, where Te had 1 Al at 2.57 Å and 2 Te at 3.02 Å (of which 2 Te are now 3.52 to 3.76 Å away), and lies 0.9 Å off the site, and one Al atom has moved 0.8 Å off its site.", "At a charge of −1 the extra electrons spread widely from each of the search's usual starting structures that settled in PBEsol, whose conduction band lies too low. So four distorted starting structures were relaxed again at a k-point where that band lies 0.45 eV higher. The lowest structure that kept those electrons localised was relaxed in r²SCAN+rVV10 at the usual k-point, and kept them there too."]}, "run_times": {"this_property": ["Our DFT code, r²SCAN single point, 2 runs (7 atoms): 9 s (48 k-points) and 14 s (180 k-points) on 4 vCPUs (AMD EPYC).", "Our DFT code, r²SCAN single point with band energies, 4 runs (7 atoms): from 9 s (48 k-points, bands at 10 k-points) to 16 s (48 k-points, bands at 61 k-points) on 4 vCPUs (AMD EPYC), summing to 54 s.", "Our DFT code, HSE06 single point with band energies (7 atoms, 81 k-points, bands at 8 k-points): 2.5 min on 16 vCPUs (AMD EPYC).", "Our DFT code, r²SCAN DFPT Γ-point phonons, permittivity and Born charges with their ground state (7 atoms, 81 k-points, 192-point k-mesh for the density and further k-points of its own for the field's response): 77 s on 16 vCPUs (AMD EPYC).", "pydefect, finite-size charge corrections, 20 runs: 2 to 4 s each on 4 vCPUs, summing to 51 s.", "Its runs, timed or not, include those on the perfect crystal, and the semilocal search for the defect's structures."]}}